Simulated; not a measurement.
{"formula": "HfZrIr2Sb2", "space_group": "Pm", "property": "orbital make-up of the electronic states", "method": {"name": "r²SCAN, with Löwdin's projections of the states", "program": "our DFT code", "known_error": "In our tests on 61 crystals, our DFT code and VASP agreed within 0.05 eV on a centre and 1 point on a share nine times in ten, but another choice of orbitals often changes a share by 10 to 60% of itself, and typically moves a centre by 0.1 eV, or by 0.3 for an early metal's d and 0.7 for a metal's p."}, "notes": ["Our DFT code projects the states on free atoms' orbitals, made orthogonal by Löwdin's method, and our own script averages over energy, so counts and shares are approximate.", "A shell's centre is the mean energy of the middle 80% of its filled states, over all its element's atoms, and its marks are the means around their 10% and 90% points. Its count includes its share of the bonds, so a formally empty shell has one too.", "Energies are from the valence-band top, and states are counted down to −12 eV, or −17 for Hf 5d, Zr 4d, Sb 5s and Sb 5p. A shell may have gaps between its marks, so its centre is a mean and needn't be a level. Weight in a distant band can pull a mark far out, and the centre too.", "The shares of the highest filled and the lowest empty state are means over any states that are degenerate with them. Those within 0.3 eV can differ, since a flatter band nearby can outweigh that state.", "The rest of the states lies in shells that aren't named, such as most elements' outer s, or in no orbital, as between the atoms. At the lowest empty state it is so large that the named shells are a poor description. Most metals' empty p shells aren't projected on, so their neighbours' counts and shares take in part of that weight.", "These states are calculated without spin–orbit coupling, which would split Hf 5d, Ir 5d and Sb 5p.", "The remaining notes are on the crystal's structure and ground state.", "The gap in r²SCAN is typically 20 to 30% too narrow, by our tests.", "With spin–orbit coupling a gap in r²SCAN is usually too narrow, so it needn't be nearer the real one than the gap without."], "caution": "The crystal's structure or ground state is in some doubt; see the notes after the results.", "structure": {"cell": {"a": 8.931, "b": 4.465, "c": 13.396, "beta": 109.47}, "sites": [["Hf", "1a", 0, 0, 0], ["Hf", "1a", 0.2498, 0, 0.5004], ["Hf", "1a", 0.4998, 0, 0], ["Hf", "1b", 0.1252, 0.5, 0.7504], ["Zr", "1a", 0.7504, 0, 0.5006], ["Zr", "1b", 0.3748, 0.5, 0.2501], ["Zr", "1b", 0.6252, 0.5, 0.7506], ["Zr", "1b", 0.8751, 0.5, 0.2501], ["Ir", "1a", 0.1876, 0, 0.8752], ["Ir", "1a", 0.4365, 0, 0.3758], ["Ir", "1a", 0.688, 0, 0.8764], ["Ir", "1a", 0.939, 0, 0.3758], ["Ir", "1b", 0.062, 0.5, 0.1239], ["Ir", "1b", 0.3111, 0.5, 0.625], ["Ir", "1b", 0.5617, 0.5, 0.124], ["Ir", "1b", 0.8143, 0.5, 0.6262], ["Sb", "1a", 0.1249, 0, 0.2499], ["Sb", "1a", 0.3745, 0, 0.7503], ["Sb", "1a", 0.6247, 0, 0.2499], ["Sb", "1a", 0.876, 0, 0.7509], ["Sb", "1b", 0.0008, 0.5, 0.5006], ["Sb", "1b", 0.2498, 0.5, 0.9996], ["Sb", "1b", 0.4996, 0.5, 0.5007], ["Sb", "1b", 0.75, 0.5, 0.0002]], "relaxed_in": "r²SCAN", "starting_structure": "a calculated one from the Open Quantum Materials Database"}, "values": {"filled_shells": {"Hf 5d": {"electrons_per_atom": 3.0, "centre_eV": -2.41, "lower_mark_eV": -6.4, "upper_mark_eV": -0.4}, "Zr 4d": {"electrons_per_atom": 3.0, "centre_eV": -2.25, "lower_mark_eV": -5.8, "upper_mark_eV": -0.5}, "Ir 5d": {"electrons_per_atom": 8.1, "centre_eV": -2.87, "lower_mark_eV": -4.7, "upper_mark_eV": -1.2}, "Sb 5s": {"electrons_per_atom": 1.5, "centre_eV": -10.14, "lower_mark_eV": -10.9, "upper_mark_eV": -5.9}, "Sb 5p": {"electrons_per_atom": 3.5, "centre_eV": -3.64, "lower_mark_eV": -5.7, "upper_mark_eV": -0.8}}, "shares_within_0.3_eV_of_the_valence_band_top_percent": {"Hf 5d": 36, "Zr 4d": 33, "Sb 5p": 14, "Ir 5d": 10, "the rest": 7}, "shares_within_0.3_eV_of_the_conduction_band_bottom_percent": {"Zr 4d": 35, "Ir 5d": 25, "Hf 5d": 16, "Sb 5p": 15, "Sb 5s": 4, "the rest": 5}, "shares_of_the_highest_filled_state_percent": {"Hf 5d": 43, "Zr 4d": 42, "Sb 5p": 7, "the rest": 7}, "shares_of_the_lowest_empty_state_percent": {"Sb 5s": 53, "Ir 5d": 1, "the rest": 45}}, "ground_state": {"method": "r²SCAN", "program": "our DFT code", "energy_above_hull_meV_per_atom": 0, "magnetic_order": "none"}, "notes_on_the_results": {"notes": ["The remaining notes are on the crystal's structure and ground state.", "The ground state's band edges weren't searched for again with spin–orbit coupling, so its gap with that may be too wide."]}, "run_times": {"this_property": ["Our DFT code, r²SCAN single point with density of states (24 atoms, 54 k-points, 455-point k-mesh for the density of states): 4.6 min on 16 vCPUs (AMD EPYC)."]}}